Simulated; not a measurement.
{"formula": "CaSnSiO5", "space_group": "C2/c", "property": "the electronic and static permittivities, Born charges and optical vibrations at Γ", "method": {"name": "the dielectric response, starting from the crystal as relaxed in PBE+D3", "program": "our DFT code", "run_in": "PBE+D3", "as_run": ["Our DFT code calculated the response to a field and the vibrations at Γ by perturbation theory in PBE+D3, for the relaxed crystal."], "by_quantity": ["birefringence: PBE+D3, of the electrons alone, at long wavelengths; in size", "refractive index: PBE+D3, of the electrons alone, at long wavelengths"], "in_general": "Perturbation theory gives the electronic permittivity and, except in most magnets, the Born charges. Where it can't take the ground state's functional, another stands in. Harmonic vibrations give the ions' part. Against measurements, r²SCAN's electronic permittivity was typically 5% off (HSE06's 2%), at worst 31% high or 66% low, and the top frequency 3%. Across 120 crystals, r²SCAN's static permittivity was typically 4% off below 20, and 21% above. Our DFT code gives the electrons' response and force constants. A repeat uses VASP. Our own scripts take slopes where runs give only forces or Berry phases, impose symmetry and sum rules, find the modes, and apply Gonze and Lee's formulas."}, "notes": ["Our DFT code calculated the response to a field and the vibrations at Γ by perturbation theory in PBE+D3, for the relaxed crystal."], "caution": "Some of these results are doubtful; see the notes after them.", "structure": {"cell": {"a": 6.708, "b": 8.949, "c": 7.183, "beta": 113.35}, "sites": [["Ca", "4e", 0, 0.3386, 0.25], ["Sn", "4a", 0, 0, 0], ["Si", "4e", 0, 0.6816, 0.25], ["O", "4e", 0, 0.0903, 0.25], ["O", "8f", 0.1126, 0.2131, 0.6294], ["O", "8f", 0.1732, 0.4334, 0.9153]], "relaxed_in": "PBE+D3", "starting_structure": "a measured one from the Crystallography Open Database"}, "values": {"electronic_permittivity": 3.48, "static_permittivity": 22.4, "refractive_index": 1.864, "birefringence": 0.051, "lowest_optical_vibration_at_Γ_in_cm⁻¹": -5, "highest_vibration_at_Γ_without_the_longitudinal_shift_in_cm⁻¹": 922, "highest_vibration_at_Γ_with_the_longitudinal_shift_in_cm⁻¹": 968}, "notes_on_the_results": {"notes": ["Electronic permittivity ε∞, with the ions held: 3.57 along b, and from 3.38 to 3.47 in the plane of a and c, with a mean of 3.48. Well below the gap and above the vibrations, the mean gives a refractive index of 1.864, and the birefringence is 0.051.", "Born charges in e, as means over directions: Ca +2.51 (principal values +2.15, +2.51 and +2.86), Sn +4.12, Si +3.22 (principal values +2.94, +3.15 and +3.58), O1 −1.95 (principal values −2.56, −1.99 and −1.29), O2 −1.96 (principal values −2.73, −1.67 and −1.49), O3 −1.99 (principal values −2.90, −1.67 and −1.40).", "Static permittivity, with the ions free and the cell held: 9.38 along b, and from 11.2 to 46.5 in the plane of a and c, with a mean of 22.4. Of the 18.9 that the ions add to the mean, 12.6 comes from the vibration at 42 cm⁻¹ (kinetic energy 80% Ca and 14% Sn). No mean frequency of the polar vibrations is given, since the lowest vibration came out imaginary.", "Optical vibrations at Γ, without the longitudinal shift, run from 5i to 922 cm⁻¹, and number 45. The lowest one's kinetic energy is 81% Ca and 18% O, and the highest one's 67% O and 33% Si. With the field that a long polar wave brings, the highest frequency in any direction is 968 cm⁻¹, and that vibration's kinetic energy is 57% O and 42% Si.", "The lowest frequency is too near zero to tell whether the crystal would distort, since for such a vibration a real one under 23 cm⁻¹ can't be told from an imaginary one.", "By site, the lowest vibration's kinetic energy is 81% Ca and 12% O3."], "on_the_method": {"caveats": ["No mean frequency of the polar vibrations is given, since the lowest vibration came out imaginary.", "The lowest frequency is too near zero to tell whether the crystal would distort, since for such a vibration a real one under 23 cm⁻¹ can't be told from an imaginary one."]}}, "run_times": {"this_calculation": ["Our DFT code, PBE+D3 DFPT Γ-point phonons, permittivity and Born charges with their ground state (16 atoms, 48 k-points, 4×4×4 k-mesh for the field's response in a reduced basis, 384-point k-mesh for the sum of the electric susceptibility): 94 s on 16 vCPUs (AMD EPYC)."]}}